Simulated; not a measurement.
{"formula": "PbWO4", "space_group": "I4_1/a", "property": "relaxed structure and ground state", "method": {"name": "r²SCAN", "program": "VASP 6.6.1", "in_general": "The crystal is relaxed with density functional theory in VASP, a plane-wave PAW code, using r²SCAN, a meta-GGA functional, with spin. DFT starts from a learned potential's guess (PET-MAD or PET-OMat) where that lies near the starting structure, and from the starting structure too where the guess goes far. A few collinear magnetic orders are tried wherever a moment survives, and the relaxation keeps the starting symmetry unless such an order lowers it. All this is at 0 K, for perfectly ordered crystals, without zero-point energy, spin–orbit coupling, a Hubbard U or long-range dispersion forces. VASP gives the energies, forces and stresses, and our own optimiser moves the atoms and the cell, with the stress corrected for the finite cutoff.", "caveats": ["Spin–orbit coupling, which is left out, may narrow this gap. In our tests on 186 insulators with lead, pooled over methods from PBE and r²SCAN to hybrids and G₀W₀, it took 0.3 eV off the gap in the median, and up to 1.4."]}, "values": {"volume_Å3_per_atom": 15.09, "density_g_per_cm3": 8.35, "formation_energy_eV_per_atom": -2.085, "cohesive_energy_eV_per_atom": 5.75, "band_gap_eV": 3.67, "least_direct_gap_eV": 3.78, "magnetic_order": "none"}, "structure": {"origin_choice": 2, "cell": {"a": 5.485, "c": 12.037}, "sites": [["Pb", "4a", 0, 0.25, 0.125], ["W", "4b", 0, 0.25, 0.625], ["O", "16f", 0.1416, 0.0182, 0.7073]], "relaxed_in": "r²SCAN", "starting_structure": "a measured one from the Crystallography Open Database", "before_relaxation": {"space_group": "I4_1/a", "origin_choice": 2, "cell": {"a": 5.432, "c": 12.048}, "sites": [["Pb", "4a", 0, 0.25, 0.125], ["W", "4b", 0, 0.25, 0.625], ["O", "16f", 0.1416, 0.0158, 0.7092]]}}, "measured": ["Measured at 290 K: a = 5.432 Å and c = 12.048 Å (Chipaux et al., Journal of Alloys and Compounds, 2001; COD 9009813). The relaxed volume is 1.9% larger. In the measured cell, the relaxed fractional coordinates put every atom within 0.03 Å of its measured place."], "notes_on_the_results": {"notes": ["Relaxed PbWO₄: space group I4_1/a, 12 atoms in the primitive cell, 15.09 Å³ per atom, 8.35 g/cm³", "Neighbours: Pb has 8 O (4 at 2.62 and 4 at 2.65 Å) [PbO₈ triangular dodecahedron]. W has 4 O at 1.79 Å [WO₄ tetrahedron]. O has 1 W at 1.79 Å and 2 Pb at 2.62 and 2.65 Å. The shortest Pb–W distance is 3.88 Å.", "Formation energy: −2.085 eV per atom, from fcc Pb (space group Fm-3m), bcc W (space group Im-3m) and O₂ molecules.", "Cohesive energy: 5.75 eV per atom, from free atoms. The elements' own are Pb 2.81, W 7.98, O 2.81. These all leave out spin–orbit coupling, which usually lowers a free atom's energy more than a bound one's, and so would probably lower the crystal's cohesive energy by up to about 0.30 eV per atom.", "Magnetism: no moments survive from a start with parallel spins.", "Band gap (r²SCAN): 3.67 eV, indirect, from a point near k = (0.33, 0.39, 0) to a point near k = (0.48, 0.02, 0). The least direct gap is 3.78 eV, at a point near k = (0.46, 0.01, 0). Spin–orbit coupling, which is left out, may narrow this gap. In our tests on 186 insulators with lead, pooled over methods from PBE and r²SCAN to hybrids and G₀W₀, it took 0.3 eV off the gap in the median, and up to 1.4. Here k is in the reciprocal axes of the conventional cell."]}, "run_times": {"this_calculation": ["VASP, r²SCAN single point (12 atoms, 32 k-points, spin-polarised, light settings): 1.9 min on 4 vCPUs (AMD EPYC).", "The learned potential PET-OMat, finite-difference Hessian to precondition DFT's relaxation, 2 runs (12 atoms): 8 to 10 s each on 4 vCPUs (AMD EPYC).", "VASP, r²SCAN relaxation (12 atoms, 32 k-points, 4 steps): 7.0 min on 4 vCPUs (AMD EPYC).", "VASP, r²SCAN relaxation (12 atoms, 128 k-points, 3 steps): 3.8 min on 16 vCPUs (AMD EPYC).", "VASP, r²SCAN single point with band energies (12 atoms, 75 k-points, bands at 86 k-points): 4.0 min on 16 vCPUs (AMD EPYC).", "Together these used 2.7 vCPU-hours."]}}